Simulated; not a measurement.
{"formula": "CaMo6S8", "space_group": "R-3", "property": "phonon spectrum", "method": {"name": "harmonic phonons by finite displacements in r²SCAN", "program": "The DFT code for the forces and phonopy 4.13 for the interpolation, with our own scripts for the force constants and sums", "known_error": "In our tests on crystals that r²SCAN makes metals without moments, the entropy at 298 K was typically 2% from the measured one and at worst 13% too low (13 crystals), the highest optical frequency at Γ, without any longitudinal shift, typically 4% and at worst 14% (14), and the zone's boundary wasn't tested."}, "notes": ["The force constants are from frozen waves at 4 distinct wavevectors, on a superlattice that is at least 13 Å across. The softest waves were calculated again with more k-points.", "The electrons are smeared by 0.15 eV, which weakens any anomaly that comes from the Fermi surface.", "The sums over the modes are given whether or not the crystal survives to each temperature, and leave out anharmonicity, thermal expansion and the electrons' part.", "The k-points can move a metal's low modes far: in our tests a denser mesh raised one by half in one metal, and made a large imaginary one real in another.", "An instability that the Fermi surface causes between the calculated wavevectors could be missed, as could a weak one to a uniform strain.", "The Debye temperature is that of a Debye spectrum with the same mean frequency, and can lie far from the usual one, which rests on the sound waves.", "Wavevectors q are in the reciprocal axes of the conventional cell."], "caution": "Some of these results are doubtful; see the notes after them.", "values": {"has_imaginary_modes": false, "highest_frequency_cm-1": 437, "optical_frequencies_at_gamma_cm-1": [47, 47, 111, 111, 120, 120, 124, 176, 176, 184, 192, 206, 218, 218, 221, 221, 247, 247, 248, 250, 250, 254, 259, 259, 260, 269, 269, 269, 274, 278, 290, 290, 298, 298, 343, 353, 353, 360, 360, 364, 434, 437], "frequencies_at_zone_boundary_cm-1": {"q = (0, 1/2, 1)": [34, 43, 46, 65, 75, 84, 99, 105, 117, 129, 152, 170, 191, 196, 204, 207, 210, 223, 225, 242, 243, 243, 252, 256, 258, 259, 265, 266, 271, 272, 274, 276, 285, 290, 292, 295, 305, 347, 351, 353, 359, 362, 366, 433, 434], "q = (0, 0, 3/2)": [38, 38, 53, 53, 92, 92, 108, 112, 112, 127, 149, 149, 170, 190, 203, 203, 216, 216, 232, 238, 247, 247, 250, 258, 258, 264, 268, 269, 274, 274, 275, 275, 289, 289, 296, 304, 304, 349, 351, 351, 360, 360, 364, 430, 433], "q = (1/2, 0, 1/2)": [40, 42, 49, 56, 62, 89, 99, 113, 124, 128, 155, 174, 182, 193, 207, 210, 219, 230, 231, 242, 244, 248, 249, 251, 258, 258, 262, 263, 265, 271, 274, 274, 284, 287, 293, 295, 304, 346, 350, 355, 357, 364, 365, 433, 436]}, "dispersion_cm-1": {"(ζ, 0, 0)": {"ζ = 0": [0, 0, 0, 47, 47, 111, 111, 120, 120, 124, 176, 176, 184, 192, 206, 218, 218, 221, 221, 247, 247, 248, 250, 250, 254, 259, 259, 260, 269, 269, 269, 274, 278, 290, 290, 298, 298, 343, 353, 353, 360, 360, 364, 434, 437], "ζ = 3/4*": [36, 46, 48, 56, 83, 88, 97, 110, 114, 121, 159, 166, 189, 200, 205, 206, 215, 218, 225, 241, 244, 247, 248, 254, 257, 260, 264, 267, 269, 272, 275, 279, 286, 289, 290, 299, 303, 348, 350, 353, 359, 362, 365, 433, 434], "ζ = 3/2": [34, 43, 46, 65, 75, 84, 99, 105, 117, 129, 152, 170, 191, 196, 204, 207, 210, 223, 225, 242, 243, 243, 252, 256, 258, 259, 265, 266, 271, 272, 274, 276, 285, 290, 292, 295, 305, 347, 351, 353, 359, 362, 366, 433, 434]}, "(ζ, ζ, 0)": {"ζ = 0": [0, 0, 0, 47, 47, 111, 111, 120, 120, 124, 176, 176, 184, 192, 206, 218, 218, 221, 221, 247, 247, 248, 250, 250, 254, 259, 259, 260, 269, 269, 269, 274, 278, 290, 290, 298, 298, 343, 353, 353, 360, 360, 364, 434, 437], "ζ = 1/3*": [33, 42, 45, 51, 79, 85, 102, 105, 117, 127, 158, 171, 191, 196, 204, 209, 216, 223, 227, 240, 243, 246, 252, 253, 257, 258, 264, 265, 268, 270, 274, 276, 285, 290, 292, 296, 303, 347, 351, 355, 357, 364, 365, 433, 435], "ζ = 1/2": [34, 43, 46, 65, 75, 84, 99, 105, 117, 129, 152, 170, 191, 196, 204, 207, 210, 223, 225, 242, 243, 243, 252, 256, 258, 259, 265, 266, 271, 272, 274, 276, 285, 290, 292, 295, 305, 347, 351, 353, 359, 362, 366, 433, 434]}, "(0, 0, ζ)": {"ζ = 0": [0, 0, 0, 47, 47, 111, 111, 120, 120, 124, 176, 176, 184, 192, 206, 218, 218, 221, 221, 247, 247, 248, 250, 250, 254, 259, 259, 260, 269, 269, 269, 274, 278, 290, 290, 298, 298, 343, 353, 353, 360, 360, 364, 434, 437], "ζ = 3/4*": [41, 41, 52, 52, 83, 91, 91, 115, 117, 117, 170, 170, 188, 188, 210, 210, 218, 220, 220, 246, 246, 247, 247, 251, 251, 261, 263, 263, 266, 272, 276, 276, 287, 287, 288, 301, 301, 346, 351, 351, 361, 361, 365, 432, 435], "ζ = 3/2": [38, 38, 53, 53, 92, 92, 108, 112, 112, 127, 149, 149, 170, 190, 203, 203, 216, 216, 232, 238, 247, 247, 250, 258, 258, 264, 268, 269, 274, 274, 275, 275, 289, 289, 296, 304, 304, 349, 351, 351, 360, 360, 364, 430, 433]}}, "density_of_states": {"bin_width_cm-1": 25, "percent_of_modes": [0, 7, 3, 4, 7, 1, 4, 4, 9, 11, 18, 11, 2, 2, 11, 0, 0, 4]}, "mean_frequency_cm-1": 232, "mean_frequency_by_element_cm-1": {"Ca": 104, "Mo": 208, "S": 265}, "debye_temperature_of_the_mean_frequency_K": 444, "widest_gap_cm-1": 64, "branch_groups": [{"branches": 10, "range_cm-1": [0, 129], "kinetic_energy_percent": {"Mo": 52, "S": 28, "Ca": 20}}, {"branches": 27, "range_cm-1": [149, 305], "kinetic_energy_percent": {"S": 54, "Mo": 43}}, {"branches": 6, "range_cm-1": [343, 366], "kinetic_energy_percent": {"S": 81, "Mo": 18}}, {"branches": 2, "range_cm-1": [430, 437], "kinetic_energy_percent": {"S": 86, "Mo": 12}}], "zero_point_energy_meV_per_atom": 43.1, "vibrational_free_energy_meV_per_atom": {"50 K": 43, "100 K": 40, "200 K": 25, "298 K": 2, "600 K": -112, "1000 K": -322}, "vibrational_entropy_J_per_K_mol_atoms": {"50 K": 2.9, "100 K": 8.2, "200 K": 19.1, "298 K": 27.4, "600 K": 43.8, "1000 K": 56.3}, "isochoric_heat_capacity_J_per_K_mol_atoms": {"50 K": 4.5, "100 K": 11.4, "200 K": 19.5, "298 K": 22.2, "600 K": 24.2, "1000 K": 24.7}, "isochoric_specific_heat_at_298_K_J_per_g_K": 0.381, "mean_on_site_force_constant_N_per_m": {"Ca": 43, "Mo": 292, "S": 149}, "rms_displacement_along_one_axis_at_298_K_Å": null, "rms_displacement_along_one_axis_at_0_K_Å": null, "rms_displacement_by_axis_at_298_K_Å": null}, "structure": {"cell": {"a": 9.242, "c": 11.374}, "sites": [["Ca", "3a", 0, 0, 0], ["Mo", "18f", 0.0158, 0.1728, 0.4024], ["S", "6c", 0, 0, 0.2396], ["S", "18f", 0.0068, 0.3777, 0.251]], "relaxed_in": "r²SCAN", "starting_structure": "a calculated one from the Materials Project"}, "ground_state": {"method": "r²SCAN", "program": "dft", "energy_above_hull_meV_per_atom": 0, "magnetic_order": "none"}, "notes_on_the_results": {"notes": ["No mode is imaginary at the wavevectors that were calculated. Between them the interpolation dips to 5i cm⁻¹ in a few modes, which is probably its own error.", "The zone's boundary is listed only where a wave doubles the cell. The softest mode there has 53% of its kinetic energy on Mo and 47% on S. S moves furthest.", "The displacements are unsettled and may be far off, and the sums at 50 to 200 K are less sure than the rest, since they rest on the longest waves, which the interpolation makes too soft.", "The dispersion's lines are in the reciprocal axes of the conventional cell, and run from Γ up to the wave that doubles the primitive cell. A point with * is interpolated, which is least sure for the lowest branches, and can make a real mode imaginary. Here the interpolation may well make the lowest modes too soft.", "The remaining notes are on the crystal's structure and ground state.", "The ground state's Fermi level lies about 0.3 eV below a gap of about 1.3 eV, with 2 holes between them for every 15 atoms."]}, "run_times": {"this_property": ["r²SCAN single point (15 atoms, 128 k-points): 25 s on 4 vCPUs (Intel Xeon).", "r²SCAN single point, 97 runs: from 18 s (15 atoms, 128 k-points) to 4.9 min (30 atoms, 216 k-points) on 16 vCPUs, summing to 2.1 h.", "phonopy, phonon spectrum and thermal properties from given force constants (15 atoms): 2 s on 4 vCPUs (Intel Xeon).", "phonopy, phonon density of states from given force constants (15 atoms): 1 s on 4 vCPUs (Intel Xeon).", "phonopy, phonon dispersion from given force constants (15 atoms): 2 s on 4 vCPUs (Intel Xeon).", "Together these used 34 vCPU-hours."]}}